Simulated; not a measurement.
{"formula": "Ba2Ca2Sb2Se", "space_group": "I4/mmm", "property": "spin–orbit splittings at the band edges", "method": {"name": "r²SCAN with spin–orbit coupling", "program": "dft", "known_error": "In our tests on 11 semiconductors with no atom heavier than tellurium, r²SCAN's split-off energies were typically 5% under the measured ones (in Carrier and Wei, arXiv:cond-mat/0403409), while its gaps are usually too narrow, and its spin splittings have had only one test against measurement (Sakano et al., arXiv:1205.3005)."}, "notes": ["The bands, and so the gap, were made self-consistent with spin–orbit coupling, with no atom moved.", "The crystal has an inversion, which with time reversal keeps every level twofold, so no band's spins are split.", "Coordinates of k are in the reciprocal axes of the conventional cell.", "The remaining notes are on the crystal's structure and ground state.", "Without spin–orbit coupling, a narrow gap in r²SCAN+rVV10 of a compound of Sb, Te, Hg or Tl can be too wide as well as too narrow.", "With spin–orbit coupling a gap in r²SCAN+rVV10 is usually too narrow, so it needn't be nearer the real one than the gap without."], "structure": {"cell": {"a": 5.336, "c": 18.031}, "sites": [["Ba", "4e", 0, 0, 0.1772], ["Ca", "4c", 0, 0.5, 0], ["Sb", "4e", 0, 0, 0.3741], ["Se", "2a", 0, 0, 0]], "relaxed_in": "r²SCAN+rVV10", "starting_structure": "a calculated one from the Alexandria database"}, "values": {"r²SCAN_gap_without_the_coupling_eV": 0.8, "r²SCAN_gap_with_the_coupling_eV": 0.69, "valence_top_at": "Γ", "conduction_bottom_at": "zone-boundary point k = (0, 0, 1)", "valence_spin_splitting_meV": 0, "valence_spin_splitting_coefficient_α_eV_Å": 0, "conduction_spin_splitting_meV": 0, "conduction_spin_splitting_coefficient_α_eV_Å": 0}, "ground_state": {"method": "r²SCAN+rVV10", "program": "dft", "energy_above_hull_meV_per_atom": 75, "magnetic_order": "none"}, "notes_on_the_results": {"notes": ["Without the coupling, neither edge is a threefold level that lies clear of the other bands, so no split-off energy is given."]}, "run_times": {"this_property": ["r²SCAN single point, 2 runs (7 atoms): 5 s (36 k-points) and 8 s (147 k-points) on 4 vCPUs (AMD EPYC).", "r²SCAN single point with band energies, 2 runs (7 atoms, 100 k-points): 8 s (bands at 10 k-points) and 18 s (bands at 55 k-points) on 4 vCPUs (AMD EPYC).", "r²SCAN+SOC single point with band energies (7 atoms, 75 k-points, with a search for the band edges over many further k-points): 12 s on 16 vCPUs (AMD EPYC).", "Together these used 5.8 vCPU-minutes."]}}